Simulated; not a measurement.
{"formula": "FePt", "space_group": "P4/mmm", "property": "lattice thermal conductivity", "of": {"temperature_K": 600}, "method": {"name": "the phonons' Boltzmann equation with three-phonon, four-phonon and isotope scattering but none by electrons or spins, and wave-like tunnelling between branches, on forces from r²SCAN", "program": "The DFT code, phono3py 4.13 and FourPhonon 1.3, with our own scripts for the force constants", "known_error": "In our test on six metals, against the lattice's part in published calculations that have the electrons' scattering, three came within 15% and three were about 2 to 4 times too high, and four carbides and nitrides that we checked for their high values were 4 to 9 times too high."}, "notes": ["The conductivity is a mean over directions, for the perfect lattice as it is at 0 K, whether or not that survives to this temperature.", "The force constants were fitted to the forces in 82 randomly displaced supercells, without the long-range forces of Born charges, which need a gap.", "The forces are those of its ferromagnetic order at 0 K. Heat that the spins carry is left out, and so is their scattering of phonons.", "In r²SCAN the crystal has no gap, or one of under 0.1 eV. Heat that electrons carry, which is most of a good metal's, is left out, and so is their scattering of phonons. In our test, InAs, InSb and black phosphorus, whose calculated gaps are under 0.1 eV, came within 13% of their measured conductivities. Cu, TiC and θ-TaN came within 15% of the lattice's part in published calculations that have that scattering, but W was 4 times as high. Al was about 2 to 3.5 times as high as published even without it.", "The strongest bonds set the cubic forces' share, which says little of a loosely held atom.", "The carriers' medians are weighted by the heat that each mode carries, and that of the free path needn't be the product of the other two. These medians follow whichever modes still carry the heat, so more scattering can raise them.", "Branches are counted from the lowest at each wavevector.", "The phonons' mesh has 10,625 wavevectors, and a listed mode's share of the heat is that of all its equivalent wavevectors together. The modes nearest Γ also stand for the longer waves that the mesh misses, so their shares, and those of the lowest frequencies, depend on the mesh.", "Tunnelling between branches is in the conductivity, and is left out of the shares of the heat and of the medians. Tunnelling isn't calculated again for any figure in grains, with one isotope or without four-phonon scattering.", "The grains' walls are taken to scatter every phonon.", "The heat capacity and the diffusivity too are the vibrations' alone.", "The supercells' electrons are smeared by 0.2 eV, which weakens any anomaly that comes from the Fermi surface.", "Wavevectors q are in the reciprocal axes of the conventional cell.", "The values leave out spin–orbit coupling.", "The remaining notes are on the crystal's structure and ground state.", "r²SCAN can give a metal moments that are too large, or that the real one lacks, and can choose the wrong order."], "caution": "Some of these results are doubtful; see the notes after them.", "structure": {"cell": {"a": 2.732, "c": 3.726}, "sites": [["Fe", "1a", 0, 0, 0], ["Pt", "1d", 0.5, 0.5, 0.5]], "relaxed_in": "r²SCAN", "starting_structure": "a measured one from the Crystallography Open Database"}, "values": {"conductivity_W_per_m_K": 4.0, "conductivity_by_axis_W_per_m_K": {"a": 4.5, "b": 4.5, "c": 2.9}, "isotopically_pure_conductivity_W_per_m_K": 4.0, "conductivity_in_100_nm_grains_W_per_m_K": 3.2, "lattice_thermal_diffusivity_mm2_per_s": 1.4, "isochoric_heat_capacity_MJ_per_m3_K": 2.94, "heat_carriers": {"median_free_path_nm": 6.9, "median_speed_km_per_s": 2.3, "median_lifetime_ps": 2.6, "percent_of_heat_capacity_that_carries_half_the_heat": 3.0}, "frequency_below_which_heat_is_carried_cm-1": {"50%": 64, "90%": 145}, "percent_of_heat_by_frequency_cm-1": {"0 to 20": 7, "20 to 40": 20, "40 to 60": 21, "60 to 80": 14, "80 to 100": 10, "100 to 120": 10, "120 to 140": 7, "140 to 160": 4, "160 to 180": 3, "over 180": 5}, "percent_of_heat_by_branch": {"1": 25, "2": 35, "3": 33, "4": 3, "5": 3, "6": 0}, "modes_that_carry_the_most_heat": [{"branch": 3, "at": "q = (0, 0, 1/17)", "equivalent_wavevectors": 2, "frequency_cm-1": 24, "speed_km_per_s": 4.5, "lifetime_ps": 120, "percent_of_heat": 3.5}, {"branch": 3, "at": "q = (1/25, 0, 0)", "equivalent_wavevectors": 4, "frequency_cm-1": 25, "speed_km_per_s": 5.0, "lifetime_ps": 52, "percent_of_heat": 3.4}, {"branch": 3, "at": "q = (1/25, 0, 1/17)", "equivalent_wavevectors": 8, "frequency_cm-1": 35, "speed_km_per_s": 4.8, "lifetime_ps": 20, "percent_of_heat": 2.1}, {"branch": 3, "at": "q = (1/25, 1/25, 0)", "equivalent_wavevectors": 4, "frequency_cm-1": 30, "speed_km_per_s": 4.3, "lifetime_ps": 40, "percent_of_heat": 1.7}, {"branch": 2, "at": "q = (1/25, 0, 0)", "equivalent_wavevectors": 4, "frequency_cm-1": 13, "speed_km_per_s": 2.7, "lifetime_ps": 77, "percent_of_heat": 1.4}, {"branch": 2, "at": "q = (1/25, 0, 1/17)", "equivalent_wavevectors": 8, "frequency_cm-1": 18, "speed_km_per_s": 2.4, "lifetime_ps": 48, "percent_of_heat": 1.3}, {"branch": 3, "at": "q = (1/25, 1/25, 1/17)", "equivalent_wavevectors": 8, "frequency_cm-1": 40, "speed_km_per_s": 4.4, "lifetime_ps": 15, "percent_of_heat": 1.2}, {"branch": 1, "at": "q = (1/25, 0, 1/17)", "equivalent_wavevectors": 8, "frequency_cm-1": 16, "speed_km_per_s": 2.5, "lifetime_ps": 41, "percent_of_heat": 1.2}], "heat_capacity_weighted_anharmonic_linewidth_percent_of_frequency": 6.1, "cubic_forces_at_classical_thermal_displacements_percent_of_harmonic": 22, "four_phonon_percent_of_heat_carrying_phonons_scattering": 14, "tunnelling_percent_of_conductivity": 2}, "ground_state": {"method": "r²SCAN", "program": "dft", "energy_above_hull_meV_per_atom": 0, "magnetic_order": "ferromagnetic"}, "notes_on_the_results": {"notes": ["The conductivity would be 17% higher without four-phonon scattering, and 3% lower in the relaxation-time approximation.", "Our own correction for the longest sound waves, which phono3py's mesh samples poorly, gives 8% of the conductivity.", "At 600 K its phonons are strongly damped. Heat then also shifts their frequencies, which is left out, and can change the value by a third or more.", "A separate calculation of its harmonic spectrum, by frozen waves, found no imaginary mode at its own wavevectors."]}, "run_times": {"this_property": ["Drawing of randomly displaced supercells: 1 s on 4 vCPUs (AMD EPYC).", "r²SCAN single point, 86 runs (spin-polarised): from 36 s (16 atoms, 84 k-points) to 9.0 min (30 atoms, 120 k-points) on 16 vCPUs, summing to 3.1 h.", "phono3py and FourPhonon, phonon Boltzmann transport with three-phonon scattering and randomly sampled four-phonon processes, after a fit of force constants to given forces (2 atoms, 10,625 three-phonon q-points): 4.8 min on 16 vCPUs (Intel Xeon).", "Together these used 50 vCPU-hours."]}}